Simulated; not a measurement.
{"material": "amorphous GeO₂", "defect": "F in place of O", "method": "These results are calculated by density functional theory, in the hybrid HSE06 unless a key names another functional. The film is modelled by 6 periodic cells, with no surface, which were chosen from 11 for a low energy and a wide gap. First the learned potential PET-MAD-S 1.6 quenched them from the melt at about 60 K/ps, with springs to keep hot anions from pairing. r²SCAN then aged each by keeping whichever of over 100 local disturbances lowered it, and r²SCAN+rVV10 relaxed it to zero stress. Plain r²SCAN then relaxed its atoms once more. Each site is a random O atom of a cell. The film only relaxes about the defect, and isn't melted or annealed with it, so an impurity that was there during growth may be bonded otherwise. Our plane-wave PAW DFT code relaxed each charge at fixed volume and spin, first in r²SCAN (500 eV) from distorted starts and from the neighbouring charges' structures, and then in HSE06 (450 eV) from the best of those, at the k-point (¼, ¼, ¼), with Γ too for the band edges. Spin–orbit coupling and zero-point motion are left out. Charged cells have Kumagai and Oba's correction, and vertical levels that of Gake et al., both in our own code, with the film's dielectric constants from perturbation theory in r²SCAN, at Γ in one to three of its cells.", "known_error": "In our tests, mostly on vacancies, H and main-group guests in oxides and nitrides, a site's thermodynamic level in HSE06 moved by 0.05 eV in VASP at the same structures (root mean square), by 0.2 in a cell four times as large, and by 0.2 with 60% more starts, which moved a mean of six sites by 0.1. Most hardly moved, and a few by 1 eV or more. Those starts moved HSE06's vertical levels by 0.4 eV, and formation energies in both HSE06 and r²SCAN by 0.2, apart from two sites in Si₃N₄. Where we compared them, HSE06's gaps of such cells lay from about 1.5 eV under measured ones (SiO₂ and AlN) to about 1 over (Nb₂O₅), so whether a level near an edge is in a real film's gap isn't settled.", "check_against_measurements": "In HSE06, eleven vertical levels in amorphous oxides were 0.9 eV from measured absorption, photoemission and detrapping energies (root mean square), which misses our bar of 0.6, though an absorption also has the attraction that these leave out. The error in a change was 1.2 eV, against 2.1 for predicting none. HSE06's thermodynamic levels in two silicate glasses failed against redox potentials in melts: under 80% of pairs were in order, and changes were worse than predicting none. A melt compensates each charge and these cells don't, and the errors follow the defect's charge, by about 1 eV for each unit.", "definitions": "A level is the Fermi level at which two relaxed charges are equal in energy, whatever barrier lies between them. A vertical level keeps the atoms of its first charge, and has no attraction between electron and hole. Each method's edges are its own highest filled and lowest empty levels of the same cell with nothing added. They can be tail states, and they and the film's own traps can lie on the miscoordinated atoms that a fast quench leaves. U is the level at which a charge gains an electron less that at which it loses one. It is given only at sites where every carrier is on or beside the defect, so its mean needn't be the difference of the mean levels. A carrier counts as spread if under about half of it lies in a sphere of 15 atoms' volume. So small a cell can't hold a shallow, hydrogen-like state. A state with no unpaired electron is spin-restricted. Each method has its own state of each charge, which is the lowest that it found, except that one with a spread carrier has to be 0.7 eV lower to count, and one with a carrier trapped elsewhere 0.5 eV. Charges that weren't tried can be lower, as the film itself can trap further carriers. A bond is any contact within 0.45 Å of the covalent radii's sum that no third atom bridges at over 80°. Formation energies have the Fermi level at the method's own valence edge, and exchange atoms with F₂ molecules and O₂ molecules. They leave out what the glass itself gained, where undoing the defect shows a gain. An atom's spin or share is that in its Voronoi cell.", "charges_tried": ["+1", "0", "−1"], "site": "6 of 6", "place_angstrom": [10.63, 6.73, 5.05], "bonds_of_the_O_that_was_there_in_r2scan": "Ge at 1.75, Ge at 1.77 Å", "the_host_cells_atoms_by_number_of_bonds_in_r2scan": {"Ge": {"4": 36}, "O": {"2": 72}}, "structure_before_relaxing_made_from_the_r2scan_host": {"lattice_angstrom": [[12.216, -0.336, -0.375], [-0.352, 12.298, 0.174], [-0.378, 0.186, 11.481]], "positions_angstrom": {"Ge1": [4.86, 0.44, 0.19], "Ge2": [6.83, 8.52, 10.1], "Ge3": [-0.54, 3.35, 10.43], "Ge4": [0.73, 9.36, 10.86], "Ge5": [4.32, 2.21, 8.97], "Ge6": [9.07, 8.0, 1.31], "Ge7": [1.39, 0.42, 5.83], "Ge8": [5.92, 10.61, 8.27], "Ge9": [1.84, 3.31, 5.37], "Ge10": [2.24, 6.26, 4.77], "Ge11": [1.4, 2.48, 8.1], "Ge12": [11.34, 9.26, 7.46], "Ge13": [0.03, 0.58, 3.05], "Ge14": [2.13, 7.08, 8.0], "Ge15": [7.05, 9.04, 5.98], "Ge16": [1.27, 8.75, 3.51], "Ge17": [6.58, 1.39, 7.22], "Ge18": [6.08, 2.75, 1.65], "Ge19": [10.29, 5.98, 3.48], "Ge20": [3.29, 4.46, 1.14], "Ge21": [4.14, 5.23, 9.86], "Ge22": [1.81, 9.72, 6.42], "Ge23": [4.03, 10.02, 10.54], "Ge24": [-0.35, 6.58, 10.3], "Ge25": [3.63, 7.49, 2.4], "Ge26": [1.88, 1.79, 1.03], "Ge27": [6.91, 4.95, 11.27], "Ge28": [7.38, 5.02, 2.96], "Ge29": [11.21, 3.07, 3.67], "Ge30": [9.01, 1.97, 5.55], "Ge31": [6.43, 7.96, 3.19], "Ge32": [9.42, 6.96, 6.29], "Ge33": [11.46, 10.01, 1.29], "Ge34": [9.22, 1.82, 8.48], "Ge35": [9.28, 11.52, 6.87], "Ge36": [8.71, 6.24, 9.04], "O37": [11.63, 1.87, 2.5], "O38": [2.03, 3.4, 1.7], "O39": [2.29, 3.55, 7.04], "O40": [2.88, 4.55, 10.86], "O41": [0.54, 10.41, 0.48], "O42": [0.18, 3.42, 8.85], "O43": [-0.02, 9.72, 9.33], "O44": [9.75, 2.62, 7.01], "O45": [10.88, 11.55, 1.84], "O46": [1.59, 0.6, 2.27], "O47": [3.52, 6.52, 8.88], "O48": [2.37, 8.69, 2.14], "O49": [0.56, 1.89, -0.12], "O50": [5.15, 1.23, 10.16], "O51": [9.58, 0.33, 5.34], "O52": [1.99, 6.26, 6.47], "O53": [7.41, 7.42, 8.84], "O54": [8.11, 7.6, -0.08], "O55": [2.33, 1.67, 4.97], "O56": [-0.35, 4.98, 11.04], "O57": [7.47, 2.04, 8.59], "O58": [10.27, 6.95, 2.03], "O59": [6.99, 3.31, 3.04], "O60": [6.51, 3.29, 11.62], "O61": [4.78, 3.91, 1.82], "O62": [9.41, 0.08, 8.22], "O63": [2.63, 1.84, 9.15], "O64": [5.15, 8.23, 2.01], "O65": [6.4, 11.95, 7.29], "O66": [4.89, 1.72, 7.39], "O67": [8.73, 5.37, 3.98], "O68": [9.08, 5.65, 7.42], "O69": [2.01, 11.43, 6.69], "O70": [8.31, 10.18, 6.35], "O71": [6.22, 6.23, 3.46], "O72": [10.04, 9.28, 0.63], "O73": [10.02, 8.15, 7.45], "O74": [4.78, 3.89, 8.95], "O75": [5.81, 9.23, 7.19], "O76": [5.75, 1.04, 1.59], "O77": [2.24, 9.49, 4.76], "O78": [9.56, 2.81, 4.15], "O79": [-0.15, 12.2, 4.83], "O80": [3.34, 1.26, 0.28], "O81": [10.88, 10.87, 7.05], "O82": [10.2, 6.75, 9.81], "O83": [3.65, 7.04, 4.11], "O84": [11.3, 4.65, 2.97], "O85": [0.3, 7.75, 11.42], "O86": [0.6, 6.76, 8.8], "O87": [2.43, 4.57, 4.33], "O88": [7.99, 8.47, 2.6], "O89": [8.1, 4.91, 10.01], "O90": [4.17, 11.19, 11.86], "O91": [10.01, 2.49, 9.87], "O92": [5.13, 8.65, 10.6], "O93": [2.62, 8.74, 7.64], "O94": [0.89, 7.09, 3.99], "O95": [7.26, 2.0, 5.72], "O96": [0.08, 3.34, 5.4], "O97": [2.45, 9.33, 10.61], "O98": [4.36, 10.87, 9.03], "O99": [-0.19, 9.58, 3.14], "O100": [7.88, 5.41, 1.32], "O101": [7.87, 7.52, 5.71], "O102": [6.14, 9.1, 4.48], "O103": [7.12, 10.16, 9.5], "O104": [0.17, 9.12, 6.52], "O105": [5.48, 5.87, 10.8], "O106": [0.64, 1.18, 7.22], "O107": [3.06, 6.14, 1.46], "F108": [10.63, 6.73, 5.05]}}, "gap_in_hse06_ev": 5.16, "gap_in_r2scan_ev": 3.88, "levels": [{"charges": "+1/0", "above_valence_edge_in_hse06_ev": 3.43, "below_conduction_edge_in_hse06_ev": 1.73, "above_valence_edge_in_r2scan_ev": 2.42, "notes_on_hse06": ["Here the spin changes on the atoms beside the F, and hardly on the F itself."]}, {"charges": "0/−1", "above_valence_edge_in_hse06_ev": 4.13, "below_conduction_edge_in_hse06_ev": 1.03, "above_valence_edge_in_r2scan_ev": 3.2, "notes_on_hse06": ["Here the spin changes on the atoms beside the F, and hardly on the F itself."]}], "vertical_levels": [{"from_charge": "0", "to_charge": "+1", "above_valence_edge_in_hse06_ev": 1.59, "below_conduction_edge_in_hse06_ev": 3.57}, {"from_charge": "0", "to_charge": "−1", "above_valence_edge_in_hse06_ev": 5.49, "below_conduction_edge_in_hse06_ev": -0.33, "notes_on_hse06": ["Here it lies within the conduction band."]}, {"from_charge": "−1", "to_charge": "0", "above_valence_edge_in_hse06_ev": 2.61, "below_conduction_edge_in_hse06_ev": 2.55}], "u_by_charge_in_hse06_ev": {"0": 0.7}, "states_in_hse06": [{"charge": "+1", "unpaired_electrons": 0, "lowest_of_the_charges_tried_at_fermi_levels": "below 3.43 eV", "formation_energy_in_hse06_ev": -2.93, "formation_energy_in_r2scan_ev": -2.03, "correction_included_in_hse06_ev": 0.28, "bonds_of_the_added_F": "Ge at 1.87, Ge at 1.96 Å", "unpaired_electrons_tried_in_either_method": [0], "starts": {"HSE06": 1, "r²SCAN": 8}, "largest_force_ev_per_angstrom": 0.027, "relaxed_positions_of_atoms_that_moved_over_0.15_angstrom": {"Ge15": [7.03, 9.16, 5.89], "Ge19": [10.2, 5.9, 3.27], "Ge32": [9.28, 7.06, 6.4], "O38": [2.3, 3.25, 1.64], "O50": [5.12, 1.33, 10.28], "O60": [6.71, 3.23, 11.71], "O61": [4.96, 4.06, 1.64], "O63": [2.63, 1.96, 9.24], "O76": [5.59, 1.11, 1.65], "O78": [9.55, 2.94, 4.29], "O80": [3.16, 0.73, 0.24], "O90": [4.42, 11.15, 11.85]}}, {"charge": "0", "unpaired_electrons": 1, "carriers": "on or beside the defect", "lowest_of_the_charges_tried_at_fermi_levels": "above 3.43 eV and below 4.13 eV", "formation_energy_in_hse06_ev": 0.49, "formation_energy_in_r2scan_ev": 0.39, "bonds_of_the_added_F": "Ge at 1.71 Å", "atoms_with_most_spin": [{"atom": "Ge19", "spin": 0.54, "from_the_added_atom_angstrom": 2.7, "bonds": "O at 1.77, O at 1.77, O at 1.79 Å"}, {"atom": "O58", "spin": 0.12, "from_the_added_atom_angstrom": 4.2, "bonds": "Ge at 1.73, Ge at 1.77 Å"}, {"atom": "O84", "spin": 0.1, "from_the_added_atom_angstrom": 3.8, "bonds": "Ge at 1.72, Ge at 1.77 Å"}], "unpaired_electrons_tried_in_either_method": [1], "starts": {"HSE06": 1, "r²SCAN": 15}, "largest_force_ev_per_angstrom": 0.028, "relaxed_positions_of_atoms_that_moved_over_0.15_angstrom": {"Ge2": [6.74, 8.55, 9.96], "Ge6": [9.1, 7.89, 1.07], "Ge10": [2.42, 6.18, 4.82], "Ge13": [0.0, 0.42, 3.07], "Ge16": [1.32, 8.6, 3.48], "Ge19": [10.62, 5.94, 2.93], "Ge20": [3.3, 4.36, 1.32], "Ge21": [4.0, 5.2, 9.95], "Ge25": [3.75, 7.42, 2.47], "Ge28": [7.59, 5.04, 2.98], "Ge29": [11.23, 3.01, 3.51], "Ge31": [6.61, 7.88, 3.14], "Ge32": [9.36, 7.02, 6.52], "Ge33": [11.46, 9.84, 1.27], "Ge36": [8.59, 6.24, 9.14], "O37": [11.46, 1.62, 2.51], "O38": [2.04, 3.29, 1.84], "O40": [2.88, 4.43, 11.05], "O45": [10.86, 11.32, 1.95], "O47": [3.27, 6.5, 9.08], "O48": [2.5, 8.62, 2.19], "O54": [8.03, 7.62, -0.26], "O58": [10.26, 6.63, 1.34], "O59": [7.17, 3.34, 3.03], "O61": [4.77, 3.81, 2.04], "O64": [5.29, 8.04, 1.98], "O67": [9.07, 5.51, 3.73], "O71": [6.45, 6.2, 3.63], "O72": [10.05, 9.23, 0.49], "O73": [9.92, 8.28, 7.59], "O74": [4.62, 3.93, 8.96], "O75": [5.8, 9.32, 7.03], "O78": [9.64, 2.95, 4.21], "O83": [3.8, 7.05, 4.2], "O84": [11.32, 4.37, 2.46], "O86": [0.43, 6.77, 8.72], "O87": [2.67, 4.5, 4.39], "O88": [8.17, 8.31, 2.48], "O94": [1.05, 6.94, 4.0], "O96": [0.18, 3.41, 5.18], "O99": [-0.22, 9.21, 3.01], "O100": [7.73, 5.51, 1.29], "O102": [6.32, 9.13, 4.32], "O103": [7.07, 10.17, 9.36], "O107": [3.09, 6.04, 1.64], "F108": [10.67, 6.6, 5.51]}}, {"charge": "−1", "unpaired_electrons": 0, "carriers": "on or beside the defect", "lowest_of_the_charges_tried_at_fermi_levels": "above 4.13 eV", "formation_energy_in_hse06_ev": 4.62, "formation_energy_in_r2scan_ev": 3.59, "correction_included_in_hse06_ev": 0.27, "bonds_of_the_added_F": "Ge at 1.70 Å", "unpaired_electrons_tried_in_either_method": [0, 2], "starts": {"HSE06": 1, "r²SCAN": 21}, "largest_force_ev_per_angstrom": 0.026, "relaxed_positions_of_atoms_that_moved_over_0.15_angstrom": {"Ge2": [6.69, 8.66, 10.1], "Ge4": [0.67, 9.43, 10.73], "Ge10": [2.44, 6.24, 4.8], "Ge12": [11.2, 9.15, 7.4], "Ge15": [7.12, 8.89, 6.17], "Ge16": [1.45, 8.7, 3.44], "Ge19": [10.39, 5.9, 2.9], "Ge20": [3.32, 4.47, 1.28], "Ge21": [4.0, 5.26, 9.92], "Ge23": [3.95, 10.15, 10.43], "Ge25": [3.89, 7.49, 2.53], "Ge27": [6.76, 5.04, 11.34], "Ge31": [6.7, 7.86, 3.41], "Ge32": [9.56, 6.6, 6.29], "O40": [2.83, 4.56, 11.02], "O41": [0.48, 10.47, 0.35], "O47": [3.32, 6.5, 8.95], "O48": [2.7, 8.74, 2.21], "O53": [7.34, 7.52, 8.96], "O54": [7.79, 7.89, 0.07], "O58": [10.15, 6.61, 1.34], "O61": [4.76, 3.83, 1.99], "O64": [5.47, 8.08, 2.16], "O66": [4.93, 1.86, 7.36], "O67": [9.0, 5.27, 3.74], "O68": [8.96, 5.51, 7.68], "O70": [8.17, 10.17, 6.7], "O71": [6.42, 6.15, 3.82], "O73": [9.93, 8.03, 7.53], "O74": [4.63, 3.94, 8.99], "O82": [10.12, 6.87, 9.93], "O83": [3.87, 7.07, 4.26], "O84": [11.44, 4.54, 2.7], "O86": [0.45, 6.75, 8.76], "O87": [2.67, 4.54, 4.4], "O88": [8.31, 8.18, 2.78], "O89": [8.06, 5.09, 10.24], "O92": [4.98, 8.74, 10.51], "O94": [1.19, 7.0, 3.83], "O96": [0.18, 3.41, 5.27], "O97": [2.37, 9.49, 10.52], "O98": [4.3, 11.0, 8.94], "O99": [0.01, 9.49, 2.96], "O100": [7.56, 5.55, 1.4], "O101": [7.85, 7.36, 5.96], "O102": [6.4, 9.11, 4.57], "O103": [6.98, 10.3, 9.52], "O105": [5.33, 5.91, 10.82], "O107": [3.23, 6.15, 1.64], "F108": [10.93, 7.2, 3.86]}}]}